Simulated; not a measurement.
{"formula": "C12H10Br2O6", "space_group": "P2_1/c", "property": "effective masses", "method": {"name": "r²SCAN+rVV10 without spin–orbit coupling or phonons, as the bare bands' conductivity masses, averaged over each edge's carriers at 300 K", "program": "The DFT code and BoltzTraP2 26.3.1"}, "notes": ["A carrier's mass is the harmonic mean over directions.", "The distance to the next band is the least at one k-point, among the states within 0.1 eV of the edge.", "A density-of-states mass gives the effective density of states at 300 K, and can lie under the conductivity mass where a band isn't parabolic.", "Values are capped at 50 mₑ. A heavier mass is only rough, and the interpolation's noise can make it far too light."], "caution": "Some of these results are doubtful; see the notes after them.", "values": {"electron_mass_mₑ": 6.7, "electron_masses_by_direction_mₑ": {"along c": 3.4, "along b": 7.2, "normal to the bc plane": "over 50"}, "electron_density_of_states_mass_mₑ": 5.8, "effective_density_of_conduction_states_at_300_K_per_cm3": 3.5e+20, "conduction_bottom_at": "Γ", "distance_to_the_next_conduction_band_eV": 0.0, "hole_mass_mₑ": 5.3, "hole_masses_by_direction_mₑ": {"along c": 2.1, "along b": 13, "normal to the bc plane": 43}, "hole_density_of_states_mass_mₑ": 6.9, "effective_density_of_valence_states_at_300_K_per_cm3": 4.5e+20, "valence_top_at": "Γ", "distance_to_the_next_valence_band_eV": 0.0}, "structure": {"cell": {"a": 10.054, "b": 4.926, "c": 15.25, "beta": 116.3}, "sites": [["C", "4e", 0.0332, 0.207, 0.1491], ["C", "4e", 0.141, 0.0813, 0.6493], ["C", "4e", 0.2292, 0.6727, 0.4161], ["C", "4e", 0.3696, 0.6655, 0.9638], ["C", "4e", 0.4059, 0.5035, 0.8959], ["C", "4e", 0.4596, 0.6705, 0.06], ["H", "4e", 0.0347, 0.0226, 0.1098], ["H", "4e", 0.0511, 0.1523, 0.2229], ["H", "4e", 0.1222, 0.0315, 0.5749], ["H", "4e", 0.1319, 0.603, 0.1859], ["H", "4e", 0.2537, 0.1571, 0.6897], ["O", "4e", 0.1144, 0.6715, 0.9012], ["O", "4e", 0.2254, 0.064, 0.8942], ["O", "4e", 0.3314, 0.5246, 0.808], ["Br", "4e", 0.4191, 0.6193, 0.6473]], "relaxed_in": "r²SCAN+rVV10", "starting_structure": "a measured one from the Crystallography Open Database"}, "ground_state": {"method": "r²SCAN+rVV10", "program": "dft", "energy_above_hull_meV_per_atom": 297, "magnetic_order": "none"}, "notes_on_the_results": {"notes": ["Electrons, whose edge lies at Γ: 3.39 mₑ along c, 7.15 along b and 62 normal to the bc plane, with a harmonic mean of 6.65. Their density-of-states mass, with all bands and valleys, is 5.81 mₑ. At the edge's own wavevector, the next band lies 0.15 eV higher. Among the states within 0.1 eV of the edge, that vertical distance falls to zero.", "A check of the slopes at some points suggests that the interpolation makes the electrons about 9% too heavy.", "The remaining notes are on the crystal's structure and ground state.", "In our tests on crystals of molecules, so narrow a gap in r²SCAN+rVV10 was typically 25 to 40% narrower than HSE06's, which may itself be too narrow."], "on_the_method": {"known_error": "We have no test on crystals of molecules or on bands as narrow as its electrons' and holes', whose masses depend strongly on the functional, and whose real carriers often hop as small polarons."}}, "run_times": {"this_property": ["r²SCAN+rVV10 single point with band energies, 6 runs (60 atoms, 18 k-points): from 5 s (bands at 1 k-point) to 56 s (bands at 320 k-points) on 16 vCPUs, summing to 3.3 min.", "BoltzTraP2, band interpolation and Boltzmann transport (60 atoms, 8 bands, 291 irreducible k-points): 5 s on 4 vCPUs (Intel Xeon).", "Together these used 53 vCPU-minutes."]}}